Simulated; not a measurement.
{"series": "Al(acac)(CH3)2* (acac is acetylacetonate, C5H7O2), on the clean faces of conductors", "what_changes": "the face", "about": "These values are gathered from the members' own records, and the series may have further members that aren't given here. A pair of members is compared in the methods that have both. The methods disagree on it if two put it in opposite orders, each by more than any stated margin, and it's otherwise too close to tell if one is within that margin. Signs are counted likewise. A percentage is null where the mean size is within the margin. Agreement between methods doesn't show that they're right.", "quantities": [{"quantity": "the energy of Al(acac)(CH3)2(g) → Al(acac)(CH3)2*, in eV", "methods_and_checks": ["Plane-wave PAW DFT. rev-vdW-DF2 made the structures and vibrations, from starts that learned potentials proposed, and r²SCAN+rVV10, optB88-vdW and RPBE are single points on those structures. optB88-vdW is close kin to rev-vdW-DF2, so their agreement shows little, and RPBE has no dispersion, so it binds large fragments too weakly. A star marks what is adsorbed. Each fragment is alone in its cell on a clean face, where a film that grows is crowded and rough. Energies are electronic, with no zero-point energy unless they say so. Against 9 binding energies of H, O and small molecules on Ru, Rh and Ir, derived from measurements, the mean absolute error was 0.33 eV (29% of the mean size) in rev-vdW-DF2, 0.49 (43%) in r²SCAN+rVV10, 0.33 (29%) in optB88-vdW and 0.29 (25%) in RPBE. In rev-vdW-DF2, all of them were too strong. RPBE's error is mostly that of NH₃ and two alkanes, which it binds too weakly or not at all. In rev-vdW-DF2, 7 differences between them of over 0.2 eV (0.61 on average) were 25% off, and 100% had the right sign. So rev-vdW-DF2 missed our pass mark (0.2 eV and 25%, with differences under 50% off and 85% right in sign). Trends between faces are barely tested. No measured case had a halogen, a precursor or a large ligand, or was on Mo or a compound. In all 26 whole reactions that were checked against tabulated enthalpies (of metal halides, carbonyls and RuO₄), all four methods put the way from the gaseous precursor to the film too far uphill, by a mean 1.6 to 1.9 eV a molecule (47% to 57% of the mean size). Their spread doesn't show this error, and how it's shared among the steps is unknown."], "members": [{"member": "Al₃Sc(111)", "rev-vdW-DF2": -1.51, "r²SCAN+rVV10": -1.59, "optB88-vdW": -1.64, "RPBE": 0.57}, {"member": "Co(0001)", "note": "In DFT 1 of its 5 starts didn't stay whole, and the lowest of those became Al(acac)(CH3)* + CH3*, so this minimum may be a high and short-lived one, whose energy is no guide to how strongly the face binds it.", "rev-vdW-DF2": -1.28, "r²SCAN+rVV10": -1.51, "optB88-vdW": -1.28, "RPBE": 1.32}, {"member": "CoAl(110)", "rev-vdW-DF2": -2.02, "r²SCAN+rVV10": -2.42, "optB88-vdW": -1.81, "RPBE": 0.51}, {"member": "Cu(111)", "rev-vdW-DF2": -0.72, "r²SCAN+rVV10": -0.95, "optB88-vdW": -0.9, "RPBE": 0.38}, {"member": "IrAl(110)", "note": "It is 0.12 eV higher in rev-vdW-DF2 in the lowest pose found with no bond past the usual limit.", "rev-vdW-DF2": -1.91, "r²SCAN+rVV10": -2.34, "optB88-vdW": -1.79, "RPBE": 0.51}, {"member": "Mo(110)", "note": "In DFT 1 of its 4 starts didn't stay whole, and the lowest of those became Al(acac)(CH3)* + CH3*, so this minimum may be a high and short-lived one, whose energy is no guide to how strongly the face binds it.", "rev-vdW-DF2": -2.98, "r²SCAN+rVV10": -3.4, "optB88-vdW": -2.87, "RPBE": -0.46}, {"member": "Mo(111)", "rev-vdW-DF2": -3.43, "r²SCAN+rVV10": -4.0, "optB88-vdW": -3.23, "RPBE": -1.15}, {"member": "Mo(321)", "note": "In DFT 1 of its 6 starts didn't stay whole, and the lowest of those became Al(acac)(CH3)* + CH3*, so this minimum may be a high and short-lived one, whose energy is no guide to how strongly the face binds it.", "rev-vdW-DF2": -3.59, "r²SCAN+rVV10": -4.12, "optB88-vdW": -3.46, "RPBE": -1.46}, {"member": "Ni(111)", "note": "It has a pose 0.17 eV lower in rev-vdW-DF2 that counts as broken, though its Al–C distance is only 2.85 Å, so its energy depends on where a bond is taken to end. In DFT 2 of its 5 starts didn't stay whole, and the lowest of those became Al(acac)(CH3)* + CH3*, so this minimum may be a high and short-lived one, whose energy is no guide to how strongly the face binds it.", "rev-vdW-DF2": -1.32, "r²SCAN+rVV10": -1.9, "optB88-vdW": -1.36, "RPBE": 1.18}, {"member": "Ni₂Al₃(10-11)", "rev-vdW-DF2": -2.73, "r²SCAN+rVV10": -2.95, "optB88-vdW": -2.87, "RPBE": -0.87}, {"member": "Pt(111)", "note": "In DFT 2 of its 5 starts didn't stay whole, and the lowest of those became Al(acac)(CH3)* + CH3*, so this minimum may be a high and short-lived one, whose energy is no guide to how strongly the face binds it.", "rev-vdW-DF2": -1.74, "r²SCAN+rVV10": -2.32, "optB88-vdW": -1.72, "RPBE": 0.63}, {"member": "Rh(100)", "rev-vdW-DF2": -2.38, "r²SCAN+rVV10": -2.98, "optB88-vdW": -2.4, "RPBE": 0.12}, {"member": "Rh(111)", "note": "It is 0.26 eV higher in rev-vdW-DF2 in the lowest pose found with no bond past the usual limit. In DFT 2 of its 5 starts didn't stay whole, and the lowest of those became Al(acac)(CH3)* + CH3*, so this minimum may be a high and short-lived one, whose energy is no guide to how strongly the face binds it.", "rev-vdW-DF2": -2.18, "r²SCAN+rVV10": -2.8, "optB88-vdW": -2.07, "RPBE": 0.54}, {"member": "Rh(211)", "note": "In DFT 2 of its 6 starts didn't stay whole, and the lowest of those became Al(acac)(CH3)* + CH3*, so this minimum may be a high and short-lived one, whose energy is no guide to how strongly the face binds it.", "rev-vdW-DF2": -2.24, "r²SCAN+rVV10": -2.83, "optB88-vdW": -2.16, "RPBE": 0.19}, {"member": "RhAl(110)", "rev-vdW-DF2": -1.53, "r²SCAN+rVV10": -1.85, "optB88-vdW": -1.54, "RPBE": 0.82}, {"member": "Ru(0001)", "note": "It has a pose 0.23 eV lower in rev-vdW-DF2 that counts as broken, though its Al–C distance is only 2.74 Å, so its energy depends on where a bond is taken to end. In DFT 3 of its 5 starts didn't stay whole, and the lowest of those became Al(acac)(CH3)* + CH3*, so this minimum may be a high and short-lived one, whose energy is no guide to how strongly the face binds it.", "rev-vdW-DF2": -2.26, "r²SCAN+rVV10": -2.79, "optB88-vdW": -2.18, "RPBE": 0.41}, {"member": "Ru(10-11)", "rev-vdW-DF2": -3.06, "r²SCAN+rVV10": -3.6, "optB88-vdW": -2.9, "RPBE": -0.41}, {"member": "Ru(10-15)", "note": "In DFT 2 of its 5 starts didn't stay whole, and the lowest of those became Al(acac)(CH3)* + CH3*, so this minimum may be a high and short-lived one, whose energy is no guide to how strongly the face binds it.", "rev-vdW-DF2": -2.89, "r²SCAN+rVV10": -3.5, "optB88-vdW": -2.7, "RPBE": -0.27}, {"member": "RuAl(100)", "rev-vdW-DF2": -2.65, "r²SCAN+rVV10": -2.65, "optB88-vdW": -2.82, "RPBE": -0.83}, {"member": "RuAl(110)", "rev-vdW-DF2": -2.41, "r²SCAN+rVV10": -2.68, "optB88-vdW": -2.28, "RPBE": 0.05}, {"member": "η₂-CuAl(001)", "rev-vdW-DF2": -2.21, "r²SCAN+rVV10": -2.38, "optB88-vdW": -2.42, "RPBE": -0.32}, {"member": "θ-CuAl₂(001)", "rev-vdW-DF2": -1.95, "r²SCAN+rVV10": -1.99, "optB88-vdW": -2.14, "RPBE": -0.24}, {"member": "θ-CuAl₂(101)", "rev-vdW-DF2": -1.16, "r²SCAN+rVV10": -1.32, "optB88-vdW": -1.31, "RPBE": 0.66}], "agreement": {"margin": 0.05, "all methods but RPBE": {"on_each_member's_sign": {"agree": 23, "disagree": 0}, "on_each_pair's_order": {"agree": 211, "disagree": 20, "too_close_to_tell": 22}}, "all methods": {"on_each_member's_sign": {"agree": 9, "disagree": 13, "too_close_to_tell": 1}, "on_each_pair's_order": {"agree": 190, "disagree": 43, "too_close_to_tell": 20}}, "r²SCAN+rVV10 against rev-vdW-DF2": {"on_each_member's_sign": {"agree": 23, "disagree": 0}, "on_each_pair's_order": {"agree": 227, "disagree": 10, "too_close_to_tell": 16}, "mean_difference": -0.379, "mean_absolute_difference_as_percent_of_the_mean_size": 17.4, "mean_absolute_difference_in_changes_between_members_as_percent_of_their_mean_size": 27.4}, "optB88-vdW against rev-vdW-DF2": {"on_each_member's_sign": {"agree": 23, "disagree": 0}, "on_each_pair's_order": {"agree": 229, "disagree": 5, "too_close_to_tell": 19}, "mean_difference": 0.013, "mean_absolute_difference_as_percent_of_the_mean_size": 5.5, "mean_absolute_difference_in_changes_between_members_as_percent_of_their_mean_size": 18.9}, "RPBE against rev-vdW-DF2": {"on_each_member's_sign": {"agree": 9, "disagree": 13, "too_close_to_tell": 1}, "on_each_pair's_order": {"agree": 208, "disagree": 27, "too_close_to_tell": 18}, "mean_difference": 2.26, "mean_absolute_difference_as_percent_of_the_mean_size": 103.7, "mean_absolute_difference_in_changes_between_members_as_percent_of_their_mean_size": 50.5}}}]}